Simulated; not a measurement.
{"formula": "NaZn3(H2AsO4)(AsO4)2", "space_group": "C2/c", "property": "electric field gradients and quadrupole couplings", "method": {"name": "r²SCAN", "program": "dft", "known_error": "In our tests on 74 crystals, 83 quadrupole couplings of various elements lay typically 10% from the measured ones, and within 25% four times in five, though small ones can be far off."}, "notes": ["The gradients are for atoms at rest. Vzz is the tensor's principal value of largest size. A coupling is the size of eQVzz/h, for the isotope's tabulated quadrupole moment Q (Stone, IAEA, INDC(NDS)-0833, 2021). A site's number counts its element's sites in the structure's order.", "Our tests had no ²H. Where water or a CH₃, NH₃ or NH₄ group turns, a measured coupling is an average, and can be far smaller.", "The remaining notes are on the crystal's structure and ground state.", "The gap in r²SCAN is typically 20 to 30% too narrow, by our tests."], "caution": "Some of these results are doubtful; see the notes after them.", "structure": {"cell": {"a": 12.019, "b": 12.341, "c": 6.763, "beta": 112.65}, "sites": [["Na", "4e", 0, 0.0137, 0.25], ["Zn", "4e", 0, 0.2877, 0.25], ["Zn", "8f", 0.2028, 0.1589, 0.1159], ["H", "8f", 0.1101, 0.482, 0.7952], ["As", "4e", 0, 0.6896, 0.25], ["As", "8f", 0.2219, 0.1157, 0.6151], ["O", "8f", 0.0334, 0.2381, 0.9752], ["O", "8f", 0.1157, 0.3967, 0.7675], ["O", "8f", 0.1299, 0.4086, 0.3332], ["O", "8f", 0.1482, 0.0028, 0.0973], ["O", "8f", 0.1511, 0.1769, 0.374], ["O", "8f", 0.211, 0.1905, 0.8161]], "relaxed_in": "r²SCAN", "starting_structure": "a calculated one from the Materials Cloud three-dimensional crystals database, as copied in the data set Massive Atomic Diversity"}, "values": {"sites": {"Na": {"Vzz_1e21_V_per_m2": 1.93, "asymmetry": 0.25, "isotope": "23Na", "quadrupole_coupling_size_MHz": 4.85, "highest_NQR_line_MHz": 2.45}, "Zn1": {"Vzz_1e21_V_per_m2": -1.97, "asymmetry": 0.59, "isotope": "67Zn", "quadrupole_coupling_size_MHz": 5.81, "highest_NQR_line_MHz": 1.65}, "Zn2": {"Vzz_1e21_V_per_m2": 2.65, "asymmetry": 0.82, "isotope": "67Zn", "quadrupole_coupling_size_MHz": 7.83, "highest_NQR_line_MHz": 2.13}, "H": {"Vzz_1e21_V_per_m2": 1.17, "asymmetry": 0.38, "isotope": "2H", "quadrupole_coupling_size_MHz": 0.081, "highest_NQR_line_MHz": 0.068}, "As1": {"Vzz_1e21_V_per_m2": 9.35, "asymmetry": 0.87, "Vzz_axis": "at 88° to its shortest bond (to O)", "isotope": "75As", "quadrupole_coupling_size_MHz": 70.3, "highest_NQR_line_MHz": 39.4}, "As2": {"Vzz_1e21_V_per_m2": -1.96, "asymmetry": 0.42, "Vzz_axis": "at 39° to its shortest bond (to O)", "isotope": "75As", "quadrupole_coupling_size_MHz": 14.8, "highest_NQR_line_MHz": 7.59}, "O1": {"Vzz_1e21_V_per_m2": 14.1, "asymmetry": 0.37, "isotope": "17O", "quadrupole_coupling_size_MHz": 8.71, "highest_NQR_line_MHz": 2.55}, "O2": {"Vzz_1e21_V_per_m2": 12.7, "asymmetry": 0.89, "isotope": "17O", "quadrupole_coupling_size_MHz": 7.84, "highest_NQR_line_MHz": 2.11}, "O3": {"Vzz_1e21_V_per_m2": 12.9, "asymmetry": 0.62, "isotope": "17O", "quadrupole_coupling_size_MHz": 7.96, "highest_NQR_line_MHz": 2.24}, "O4": {"Vzz_1e21_V_per_m2": 13.2, "asymmetry": 0.3, "isotope": "17O", "quadrupole_coupling_size_MHz": 8.18, "highest_NQR_line_MHz": 2.41}, "O5": {"Vzz_1e21_V_per_m2": 13.2, "asymmetry": 0.44, "isotope": "17O", "quadrupole_coupling_size_MHz": 8.18, "highest_NQR_line_MHz": 2.37}, "O6": {"Vzz_1e21_V_per_m2": 13.2, "asymmetry": 0.44, "isotope": "17O", "quadrupole_coupling_size_MHz": 8.18, "highest_NQR_line_MHz": 2.37}}}, "ground_state": {"method": "r²SCAN", "program": "dft", "energy_above_hull_meV_per_atom": 0, "magnetic_order": "none"}, "notes_on_the_results": {"notes": ["By Löwdin's projections, As1's p orbital along the axis of Vzz holds 0.65 electrons, and the two across it 0.66 each on average; As2's p orbital along the axis of Vzz holds 0.68 electrons, and the two across it 0.66 each on average. These counts move charge from anions to cations, so they compare only between sites with like neighbours, and to about 0.03 electron. In our tests an imbalance of under 0.2 electron followed the gradient poorly.", "Where the asymmetry is near 1, Vzz's sign and axis say little."]}, "run_times": {"this_property": ["r²SCAN single point with electric field gradients (42 atoms, 90 k-points): 16 s on 16 vCPUs (AMD EPYC).", "r²SCAN single point (42 atoms, 90 k-points): 27 s on 16 vCPUs (AMD EPYC).", "Together these used 11 vCPU-minutes."]}}